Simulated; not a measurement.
{"property": "capture of carriers at a defect's level", "host": "monoclinic HfO₂", "formula": "HfO2", "space_group": "P2_1/c", "defect": "Si on a site of Hf next to Sr on a site of Hf", "symbol": "Si_Hf–Sr_Hf", "level": "(-1/-2)", "method": "Every value is calculated by DFT, and not measured, in our plane-wave PAW DFT code. Each is under its method's name: the screened hybrid HSE06; DD-r²SCAN, which is r²SCAN with a share of 1/ε∞ = 0.22 of unscreened exact exchange; the middle-range hybrid HISS; or plain r²SCAN, whose gap is too narrow. The cell has 144 sites, on r²SCAN's lattice, with one mean-value k-point and smooth cutoffs centred on 510 eV (HSE06 and HISS) and 540 eV (DD-r²SCAN and r²SCAN). Each charge's start came from a search of many sites, shapes and spins in r²SCAN and HSE06, on an earlier build. HSE06 relaxed those starts. To find two states that a downhill path joins, one charge's structure is then given the other charge and relaxed. Each method relaxed both states at those spins, and followed each along the line through the minima, with closed shells kept unpolarised. Lower electronic states were searched for at both minima's structures, and not at the other points. The points take a looser SCF tolerance than the default, which moved a test's energy by under 0.2 meV. Where the carrier leaves its orbital on the defect, the difference of the two curves is extended as a straight line. Levels have Kumagai and Oba's correction (Phys. Rev. B 89, 195205), and count from that method's own band edges. The ions beyond the cell are added, as a second vibration that a point charge displaces, to the relaxation energies, Huang–Rhys factors, light, barriers and cross-sections. Cross-sections follow Alkauskas, Yan and Van de Walle (Phys. Rev. B 90, 075202), on each method's anharmonic curves. All take HSE06's electron–phonon coupling with the bands within 26 meV of the edge, uncorrected for the cell's charge, and a point charge's Sommerfeld factor at HSE06's harmonic mean mass. That analysis is by our own code. There is no spin–orbit coupling, dispersion term, vibrational entropy or narrowing of the gap by vibrations.", "lab_check": {"result": "This kind missed most of the marks that were set before it was compared with measurements. Only its levels passed. The figures are HSE06's, mostly for Si, Ge and GaN, and no gate oxide or silicon nitride was checked.", "levels": "Passed in HSE06 and DD-r²SCAN, and missed in the other two. 55 of 57 were found, and missed by 0.13 eV on average (10% of the gap), and by up to 0.67. DD-r²SCAN's missed by 0.13, HISS's by 0.18 and r²SCAN's by 0.28. Differences within a host missed by 0.14 eV, which is 90% of their mean size, though those over 0.2 eV had the right sign in 93% of pairs. The only three in oxides (Ga₂O₃ and ZnO) were all about 0.4 eV too shallow (34 to 71% of their depth). HSE06's gaps of GaN and AlN are 8% too narrow, and the other hybrids' 5 to 16% too wide. Oxides' gaps may be further off.", "relaxation_energies": "Missed. 20 were too large by 0.17 eV on average (53% of the measured mean), as an offset and not a factor, and the other hybrids' were larger still. In GaN about 0.07 eV of that comes from how the measured ones are defined. Changes within a host were good to 28%, and those over 0.1 eV had the right sign in 96% of pairs. Ten phonon energies were 37% too low, largely as they leave out the ions beyond the cell.", "light": "Missed. All 16 energies were too low, by 0.45 eV on average (17%; DD-r²SCAN's missed by 12% and HISS's by 11%) and by up to 1.3 in ZnO, though changes over 0.2 eV within a host all had the right sign. Ten widths in GaN were within 11% on average, but their order was unreliable.", "cross_sections": "Missed badly. 30 of 44 got a value. The 16 that release under three times their relaxation energy were off by a median factor of 10, and by up to 10⁵. The other 14 were off by a median factor of about 6,000, and by up to 10¹⁰ or more, nearly all too low, as were all 7 at attractive centres.", "barriers": "Missed. The cross-sections' own had a value for only 11, which missed by 0.02 eV on average, or as much as their size. Of the 16 classical barriers on the curves, 8 were under 0.1 eV, and the rest were 0.12 to 2.3 eV. So a high barrier or a small cross-section here doesn't show that the real capture is slow."}, "known_error": "A random sample, of 69 levels of 25 defects, was repeated in HSE06 in a cell about twice as large, at one k-point. In gaps over 2 eV the levels moved by 0.3% of the gap on average, the relaxation energies by 1.5% of their mean and the barriers by 5% of theirs. In narrower gaps those were 1.3%, 7% and 27%, the last mostly in a few cases. Cross-sections typically moved under twofold, but at worst by over 10⁵ (in Ge). By the later, fuller set of those repeats, about one in nine distances between the minima, and one in seven Huang–Rhys factors, moved by 10% or more. Searching 26 crossings in all coordinates changed their barriers by about 20% of their mean, and lowered 5 by over 0.1 eV. In a small cell, VASP's HSE06 repeated 172 sums of the two relaxation energies to 0.3% of their mean in the wider gaps, and to 0.5% in the narrower. In one more it ended in another electronic state, and was 55% higher. A barrier that rests on an extended curve is rough. Searching 61 defects again, with three times the random moves, found a lower state at 7 of their 183 stable charges (4%).", "definitions": "Q is the mass-weighted distance along the straight line from the higher charge's minimum (x = 0) to the lower's (x = 1). A charge's relaxation energy is its energy at the other's structure above its own minimum. Its phonon energy is from the cell's curvature along Q about that minimum, and its Huang–Rhys factor counts the phonons in its relaxation. A barrier on the curves is the least classical energy at which the two states meet, with the carrier at its band's edge. Tunnelling or a crossing off the line can make a real activation energy far lower, and a repulsive centre's field adds to it. Marcus's is (released − λ)²/4λ, for the mean relaxation energy λ, where the two are within twofold. A capture is inverted if it releases more than the final charge's relaxation energy. Light's energies are vertical ones, between the level and that band's edge. They're given where they lie in the gap and both charges keep the carrier on the defect, and don't show that it glows. A width is at half height, for a Gaussian. It takes one vibration along the line for all those in the cell, and so is narrower than they would give wherever soft and stiff ones both take part. A cross-section is for direct capture by many phonons alone, into one final structure, and is the coefficient over √(3kT/m), with the density-of-states mass. It leaves out capture through excited or hydrogen-like states, other vibrations, Auger capture and light, so a real one can be far larger. The carrier is taken to be in its band, though many oxides trap holes by themselves. A host's atom between the sites, with an empty site beside it, has sometimes just swung aside by about 1 Å, with its bonds whole. A small v is a vacancy.", "notes_with_values_in_HSE06_unless_they_name_another_method": ["In this host HSE06 traps a hole with no defect, about 0.11 eV from its band's edge. So a defect binds one only by as much as its level is deeper than that.", "Some of these results are doubtful; see the notes after them."], "band_gap_eV": {"HSE06": 5.72, "DD-r²SCAN": 6.58, "HISS": 6.58, "r²SCAN": 4.59}, "level_above_valence_band_eV": {"HSE06": 1.42, "DD-r²SCAN": 1.89, "HISS": 1.91, "r²SCAN": 0.73}, "distance_between_the_minima_u½Å": {"HSE06": 3.46, "DD-r²SCAN": 3.55, "HISS": 3.59, "r²SCAN": 3.32}, "longest_move_of_an_atom_Å": {"HSE06": 0.23, "DD-r²SCAN": 0.23, "HISS": 0.23, "r²SCAN": 0.22}, "part_of_each_relaxation_energy_from_ions_beyond_the_cell_eV": 0.28, "states": [{"charge": -1, "net_spin_μB": 1, "structure_in_HSE06": "One Si lies 0.54 Å from a 7-fold site of Hf, with 4 O at 1.61 to 1.69 Å. One Sr lies 0.35 Å from a 7-fold site of Hf, with 8 O at 2.25 to 3.03 Å. Those two atoms are 3.09 Å apart.", "relaxation_is_a_rough_one_from_an_extended_curve_in": "HSE06 and r²SCAN", "relaxation_energy_eV": {"HSE06": 1.38, "DD-r²SCAN": 1.42, "HISS": 1.53, "r²SCAN": 1.18}, "phonon_energy_meV": {"HSE06": 29, "DD-r²SCAN": 29, "HISS": 29, "r²SCAN": 27}, "Huang_Rhys_factor": {"HSE06": 41.0, "DD-r²SCAN": 43.0, "HISS": 46.0, "r²SCAN": 36.0}}, {"charge": -2, "net_spin_μB": 0, "structure_in_HSE06": "One Si lies 0.56 Å from a 7-fold site of Hf, with 4 O at 1.61 to 1.71 Å. One Sr lies on a 7-fold site of Hf, with 7 O at 2.26 to 2.56 Å. Those two atoms are 3.04 Å apart.", "relaxation_energy_eV": {"HSE06": 1.68, "DD-r²SCAN": 1.69, "HISS": 1.75, "r²SCAN": 1.5}, "phonon_energy_meV": {"HSE06": 31, "DD-r²SCAN": 30, "HISS": 31, "r²SCAN": 30}, "Huang_Rhys_factor": {"HSE06": 49.0, "DD-r²SCAN": 50.0, "HISS": 51.0, "r²SCAN": 44.0}}], "electron_capture": {"reaction": "Si_Hf–Sr_Hf(-1) + e⁻ → Si_Hf–Sr_Hf(-2)", "centre": "repulsive", "energy_released_eV": {"HSE06": 4.3, "DD-r²SCAN": 4.69, "HISS": 4.67, "r²SCAN": 3.85}, "Marcus's_barrier_eV": {"HSE06": 1.25, "DD-r²SCAN": 1.59, "HISS": 1.4, "r²SCAN": 1.18}, "emitted_light_eV": {"HSE06": 2.62, "DD-r²SCAN": 3.01, "HISS": 2.92, "r²SCAN": 2.35}, "its_width_at_0_K_eV": {"HSE06": 0.64, "DD-r²SCAN": 0.62, "HISS": 0.63, "r²SCAN": 0.61}, "absorbed_light_that_frees_the_carrier_eV": {"DD-r²SCAN": 6.11, "HISS": 6.19}, "direct_multiphonon_cross_section_at_300_K_cm²": {"HSE06": "under 1e-24", "DD-r²SCAN": "under 1e-24", "HISS": "under 1e-24", "r²SCAN": "under 1e-24"}, "in_HSE06": {"coupling_eV_per_u½Å": 0.02, "coupling_taken_at": "Si_Hf–Sr_Hf(-1)", "Sommerfeld_factor_at_300_K": 0.009}}, "hole_capture": {"reaction": "Si_Hf–Sr_Hf(-2) + h⁺ → Si_Hf–Sr_Hf(-1)", "centre": "attractive", "energy_released_eV": {"HSE06": 1.42, "DD-r²SCAN": 1.89, "HISS": 1.91, "r²SCAN": 0.73}, "barrier_rests_on_an_extended_curve_in": "HSE06, DD-r²SCAN, HISS and r²SCAN", "barrier_on_the_curves_eV": {"HSE06": 0.0, "DD-r²SCAN": 0.06, "HISS": 0.03, "r²SCAN": 0.05}, "Marcus's_barrier_eV": {"HSE06": 0.0, "DD-r²SCAN": 0.02, "HISS": 0.01, "r²SCAN": 0.07}, "emitted_light_eV": {"DD-r²SCAN": 0.47, "HISS": 0.38}, "absorbed_light_that_frees_the_carrier_eV": {"HSE06": 3.1, "DD-r²SCAN": 3.57, "HISS": 3.66, "r²SCAN": 2.23}, "doubts_on_the_cross_section": "A value over 1.4e-14 cm² passes what s-wave scattering allows at 300 K, so it only shows that the capture is very fast.", "direct_multiphonon_cross_section_at_300_K_cm²": {"HSE06": 4.8e-13, "DD-r²SCAN": 1.3e-13, "HISS": 2.4e-13, "r²SCAN": 8.2e-14}, "its_range_among_the_hybrids_in_decades": 0.6, "in_HSE06": {"coupling_eV_per_u½Å": 0.019, "coupling_taken_at": "Si_Hf–Sr_Hf(-1)", "Sommerfeld_factor_at_300_K": 30.0, "coefficient_at_300_K_cm³_per_s": 3.1e-06, "cross_section_cm²": {"150 K": 1.1e-12, "450 K": 2.8e-13}, "its_activation_energy_near_300_K_eV": -0.03}}, "agreement_between_methods": {"the_level_lies": {"in the gap's lower half": "HSE06, DD-r²SCAN, HISS and r²SCAN"}, "the_lower_barrier_on_the_curves_is": {"the hole's": "HSE06, DD-r²SCAN, HISS and r²SCAN"}, "the_electron's_capture_is": {"inverted": "HSE06, DD-r²SCAN, HISS and r²SCAN"}, "the_hole's_capture_is": {"inverted": "HSE06, DD-r²SCAN and HISS", "not inverted": "r²SCAN"}, "range_of_λ_among_the_hybrids_as_percent_of_its_mean": 7}, "atoms_in_HSE06": {"orbital_that_takes_the_carrier": "By Löwdin's projections at x = 0.5 and one k-point, which can make like atoms differ, it has 57% on O12 (mostly p) and 24% on O4 (mostly p), and 7% on the half of the atoms that is furthest from the defect.", "bonds_and_near_distances_that_change_most_Å_from_-1_to_-2": ["O4–O12 2.10 → 2.44", "O4–Sr1 2.544 → 2.402", "Hf2–O12 2.148 → 2.019", "O15–Hf1 2.138 → 2.257", "Hf1–O12 2.261 → 2.150", "O11–Sr1 3.034 → 3.136", "Hf2–O13 2.096 → 2.174"], "columns": "atom | place at x = 0, in Å from the defect's middle | move to x = 1, in Å | moments at x = 0 and 1, in μB | Bader charges likewise", "nearest_atoms": ["Si1 | -0.87 -0.08 -1.27 | 0.05 0.00 0.08 | 0.01 0.00 | 3.29 3.28", "Sr1 | 0.87 0.08 1.27 | 0.09 0.05 -0.01 | 0.01 0.00 | 1.61 1.60", "O1 | 0.35 0.90 -0.90 | 0.07 0.01 -0.04 | 0.01 0.00 | -1.55 -1.55", "O2 | -0.13 -1.44 -1.88 | -0.01 -0.01 0.01 | 0.00 0.00 | -1.55 -1.55", "O3 | -1.87 0.94 -2.19 | 0.02 -0.03 0.05 | 0.00 0.00 | -1.57 -1.57", "O4 | -1.28 -0.77 0.21 | 0.21 0.04 0.09 | 0.28 0.00 | -1.37 -1.55", "O5 | -0.12 1.98 1.97 | 0.01 0.01 0.00 | 0.00 0.00 | -1.35 -1.35", "O6 | 1.95 -1.36 2.73 | 0.00 0.00 0.00 | 0.00 0.00 | -1.40 -1.40", "O7 | 2.31 -1.39 -0.08 | 0.02 0.00 -0.01 | 0.00 0.00 | -1.40 -1.40", "O8 | 2.31 1.38 2.92 | 0.02 0.01 0.01 | 0.00 0.00 | -1.40 -1.41", "O9 | -2.56 -1.40 -2.75 | -0.03 -0.01 -0.01 | 0.00 0.00 | -1.38 -1.38", "O10 | 2.75 1.45 0.11 | 0.04 0.02 -0.01 | 0.00 0.00 | -1.40 -1.40", "O11 | -0.89 -1.43 3.24 | -0.02 -0.02 0.01 | 0.00 0.00 | -1.39 -1.39", "O12 | -3.28 -1.39 0.11 | -0.10 -0.11 0.06 | 0.62 0.00 | -0.95 -1.36", "Hf1 | -1.85 -2.34 1.58 | -0.01 0.08 -0.09 | 0.00 0.00 | 2.77 2.77", "Hf2 | -3.56 -2.77 -1.51 | -0.02 0.06 0.08 | 0.01 0.00 | 2.77 2.76", "O13 | -4.36 -3.46 -3.32 | -0.02 0.01 0.01 | 0.00 0.00 | -1.36 -1.36", "O14 | -5.74 -0.78 0.93 | -0.10 0.06 0.04 | 0.03 0.00 | -1.35 -1.36", "O15 | -2.82 -3.83 2.77 | -0.02 -0.01 0.00 | 0.00 0.00 | -1.41 -1.42"]}, "curves_in_HSE06": {"columns": "x | Q in u½Å | the cell's energy in eV above its own minimum, of Si_Hf–Sr_Hf(-1) | of Si_Hf–Sr_Hf(-2). Brackets mark a point that the curve leaves out, as one charge's electrons are changing their state there or before it, and a dash one that wasn't obtained.", "points": ["-1.32 | -4.55 | 2.626 | (7.904)", "-1.00 | -3.44 | 1.423 | 5.956", "-0.67 | -2.33 | 0.618 | 4.110", "-0.34 | -1.19 | 0.154 | 2.590", "0.00 | 0.00 | 0.000 | 1.399", "0.25 | 0.86 | 0.075 | 0.776", "0.50 | 1.73 | 0.290 | 0.340", "0.75 | 2.59 | 0.625 | 0.084", "1.00 | 3.46 | (1.014) | 0.000", "1.32 | 4.57 | (1.212) | 0.136", "1.68 | 5.79 | – | 0.596", "2.04 | 7.05 | – | 1.397", "2.42 | 8.38 | – | 2.597"]}, "host_crystal": {"primitive_cell_Å": ["5.1136 0.0000 -0.0068", "0.0000 5.1816 0.0000", "-0.8647 0.0000 5.2237"], "supercell_matrix": [[-1, 2, -1], [1, 2, 1], [2, -1, -1]], "nearest_image_Å": 12.4, "means_over_directions_in_r²SCAN": {"optical_permittivity": 4.55, "static_permittivity": 17.6, "mean_longitudinal_optical_phonon_meV": 83}, "masses_of_one_band_and_valley_in_HSE06": {"electron": {"density_of_states": 1.6, "harmonic_mean": 1.3}, "hole": {"density_of_states": 3.1, "harmonic_mean": 2.7}}}, "notes_on_the_results": {"notes_with_values_in_HSE06_unless_they_name_another_method": ["This Si_Hf–Sr_Hf(-1) lies 0.11 eV above the lowest that was found at that charge, and so is metastable. The level between the two charges' lowest states is at 1.53 eV from the valence band's edge.", "Si_Hf–Sr_Hf(-1) is never the lowest charge (a negative U), by at least 0.12 eV: 0 and -2 are equal at 1.65 eV from the valence band's edge."]}, "run_times": ["HSE06 relaxation and search for lower electronic states in our DFT code, 4 runs (144 atoms): 30 to 43 s each on one H100.", "HSE06 in our DFT code: both charges' relaxations, the points of both curves, and the searches for lower electronic states (144 atoms): 225 s on one H100.", "HSE06 relaxation of the perfect supercell, and band edges in the primitive cell, in our DFT code (144 atoms): 19 s on one H200.", "HSE06 electron–phonon couplings with the band edges in our DFT code (144 atoms): 158 s on one H100.", "DD-r²SCAN in our DFT code: both charges' relaxations, the points of both curves, and the searches for lower electronic states (144 atoms): 318 s on one H100.", "DD-r²SCAN relaxation of the perfect supercell, and band edges in the primitive cell, in our DFT code (144 atoms): 17 s on one H200.", "HISS in our DFT code: both charges' relaxations, the points of both curves, and the searches for lower electronic states (144 atoms): 299 s on one H100.", "HISS relaxation of the perfect supercell, and band edges in the primitive cell, in our DFT code (144 atoms): 49 s on one H200.", "r²SCAN in our DFT code: both charges' relaxations, the points of both curves, and the searches for lower electronic states (144 atoms): 1,274 s on 32 vCPUs (AMD EPYC 9755).", "r²SCAN relaxation of the perfect supercell, and band edges in the primitive cell, in our DFT code (144 atoms): 20 s on 32 vCPUs (AMD EPYC)."]}